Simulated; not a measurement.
{"formula": "SmH3", "space_group": "P-3c1", "property": "electric field gradients and quadrupole couplings", "method": {"name": "r²SCAN", "program": "our DFT code", "known_error": "In our tests on 74 crystals, 83 quadrupole couplings of various elements lay typically 10% from the measured ones, and within 25% four times in five, though small ones can be far off."}, "notes": ["The gradients are for atoms at rest. Vzz is the tensor's principal value of largest size. A coupling is the size of eQVzz/h, for the isotope's tabulated quadrupole moment Q (Stone, IAEA, INDC(NDS)-0833, 2021). A site's number counts its element's sites in the structure's order.", "Our tests had no ²H.", "Any hyperfine field from the 4f moments of Sm is left out.", "The remaining notes are on the crystal's structure and ground state.", "Sm is calculated as trivalent, with its 4f electrons held in the core, so their moment and levels are left out. Its PAW file is pslibrary's, regenerated with an added f projector that was set by agreement with VASP.", "Sm's empty 4f level may really lie below the conduction band, and narrow the gap."], "caution": "Some of these results are doubtful; see the notes after them.", "values": {"sites": {"Sm": {"Vzz_1e21_V_per_m2": null}, "H1": {"Vzz_1e21_V_per_m2": -0.55, "asymmetry": 0.0, "Vzz_axis": "along c", "isotope": "2H", "quadrupole_coupling_size_MHz": 0.038, "highest_NQR_line_MHz": 0.028}, "H2": {"Vzz_1e21_V_per_m2": -0.49, "asymmetry": 0.0, "Vzz_axis": "along c", "isotope": "2H", "quadrupole_coupling_size_MHz": 0.034, "highest_NQR_line_MHz": 0.025}, "H3": {"Vzz_1e21_V_per_m2": -0.191, "asymmetry": 0.82, "Vzz_axis": "at 67° to the line to its nearest atom, an H", "isotope": "2H", "quadrupole_coupling_size_MHz": 0.013, "highest_NQR_line_MHz": 0.013}}}, "structure": {"cell": {"a": 6.533, "c": 6.801}, "sites": [["Sm", "6f", 0.3371, 0, 0.25], ["H", "2a", 0, 0, 0.25], ["H", "4d", "1/3", "2/3", 0.1855], ["H", "12g", 0.0302, 0.3513, 0.9081]], "relaxed_in": "r²SCAN", "starting_structure": "a calculated one from the Materials Project"}, "ground_state": {"method": "r²SCAN", "program": "our DFT code", "energy_above_hull_meV_per_atom": 0, "magnetic_order_without_4f_moments": "none"}, "notes_on_the_results": {"notes": ["In 10²¹ V/m², Vzz comes out as +6.63 (asymmetry 0.07) at Sm. That isn't given as a value, since the 4f electrons are frozen as a round shell, which leaves out their own gradient.", "Where the asymmetry is near 1, Vzz's sign and axis say little.", "The remaining notes are on the crystal's structure and ground state.", "In r²SCAN, a gap as narrow as this crystal's is often half the real one, or less."]}, "run_times": {"this_property": ["Our DFT code, r²SCAN single point with electric field gradients (24 atoms, 180 k-points): 7 s on 4 vCPUs (AMD EPYC)."]}}